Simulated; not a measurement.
{"formula": "Ru2CrAl", "space_group": "P4/mmm", "property": "Mössbauer parameters", "of": {"nucleus": "99Ru"}, "method": {"name": "r²SCAN", "program": "dft", "known_error": "In our tests its isomer shifts missed 11 measured ones by 0.06 mm/s on average, of a range of 1.9."}, "notes": ["The parameters are for atoms at rest. Velocities are for the γ ray of 89.4 keV. The coupling is eQVzz, for the excited level's tabulated quadrupole moment Q of +231 mb (Stone, IAEA, INDC(NDS)-0833, 2021).", "The hyperfine field rests on the calculated magnetic order, leaves out its orbital and dipolar parts, which can be as large, and isn't given as a value. In our tests on two oxides, with parallel spins, it was 0.9 and 2.9 times the measured one.", "The isomer shift is against Ru metal, from the density at the nucleus by a straight line that is fitted to the measured shifts of 11 sites. Four of those are complex ions, which we calculated in salts of our own choice. We haven't compared this nucleus's calculated couplings with measured ones.", "The gradients are those of the magnetic state, whose order, uneven filling of the orbitals or slight distortion can give a site a gradient or an asymmetry that the structure's symmetry forbids.", "The remaining notes are on the crystal's structure and ground state.", "r²SCAN puts the magnetic metals Cr, Fe and Co too low in energy beside many of their compounds, so one that has been made can seem unstable, most of all where that element is among its competing phases.", "r²SCAN can give a metal moments that are too large, or that the real one lacks, and can choose the wrong order."], "structure": {"cell": {"a": 4.217, "c": 2.973}, "sites": [["Ru", "2e", 0, 0.5, 0.5], ["Cr", "1a", 0, 0, 0], ["Al", "1c", 0.5, 0.5, 0]], "relaxed_in": "r²SCAN", "starting_structure": "a calculated one from the Open Quantum Materials Database"}, "values": {"sites": {"Ru": {"isomer_shift_mm_per_s": -0.21, "quadrupole_coupling_mm_per_s": -0.32, "Vzz_1e21_V_per_m2": -4.18, "asymmetry": 0.52, "Vzz_axis": "at right angles to c", "contact_hyperfine_field_T": null}}}, "ground_state": {"method": "r²SCAN", "program": "dft", "energy_above_hull_meV_per_atom": 44, "magnetic_order": "antiferromagnetic"}, "notes_on_the_results": {"notes": ["At Ru the calculation gives a contact hyperfine field of zero.", "By Löwdin's projections, Ru's d orbitals hold 7.47 electrons, and dxy + dx²−y² − (dxz + dyz)/2 − dz² is −0.15, with z along the axis of Vzz. These counts move charge from anions to cations, so they compare only between sites with like neighbours, and to about 0.03 electron. A positive imbalance makes Vzz more positive, but uneven p orbitals, which aren't counted, often outweigh it.", "The remaining notes are on the crystal's structure and ground state.", "The crystal lies 44 meV per atom above another structure of this formula, one from OQMD in space group P4/mmm too but with its atoms arranged differently."]}, "run_times": {"this_property": ["r²SCAN single point with electric field gradients, 2 runs (8 atoms, spin-polarised): 27 s (1,944 k-points) and 28 s (16×16×16 k-mesh) on 16 vCPUs (Intel Xeon).", "r²SCAN single point (8 atoms, 2,048 k-points, spin-polarised): 21 s on 16 vCPUs (Intel Xeon).", "Together these used 20 vCPU-minutes."]}}